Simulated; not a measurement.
{"formula": "CaFe2Ge2", "space_group": "C2/m", "property": "orbital make-up of the electronic states", "method": {"name": "r²SCAN, with Löwdin's projections of the states", "program": "our DFT code", "known_error": "In our tests on 61 crystals, our DFT code and VASP agreed within 0.05 eV on a centre and 1 point on a share nine times in ten, but another choice of orbitals often changes a share by 10 to 60% of itself, and typically moves a centre by 0.1 eV, or by 0.3 for an early metal's d and 0.7 for a metal's p."}, "notes": ["Our DFT code projects the states on free atoms' orbitals, made orthogonal by Löwdin's method, and our own script averages over energy, so counts and shares are approximate.", "A shell's centre is the mean energy of the middle 80% of its filled states, over all its element's atoms, and its marks are the means around their 10% and 90% points. Its count includes its share of the bonds, so a formally empty shell has one too.", "Energies are from the Fermi level, and states are counted down to −12 eV, or −17 for Ge 4s and Ge 4p. A shell may have gaps between its marks, so its centre is a mean and needn't be a level. Weight in a distant band can pull a mark far out, and the centre too.", "Densities of states are of both spins, and are converged to about 5%, except beside narrow peaks and in dips. Those at the Fermi level are averaged over about 0.1 eV, so beside a steep edge they take in its tail.", "The rest of the states lies in shells that aren't named, such as most elements' outer s, or in no orbital, as between the atoms. Most metals' empty p shells aren't projected on, so their neighbours' counts and shares take in part of that weight.", "The empty d shell of Ca is projected on for the shares, and not for the counts.", "The d shell of Ca is wide enough to take in part of the neighbours' states, so its weight at the Fermi level can be too high.", "The remaining notes are on the crystal's structure and ground state.", "r²SCAN puts the magnetic metals Cr, Fe and Co too low in energy beside many of their compounds, so one that has been made can seem unstable, most of all where that element is among its competing phases.", "A non-collinear magnetic order, of which none was calculated, may be lower.", "r²SCAN can give a metal moments that are too large, or that the real one lacks, and can choose the wrong order."], "caution": "The crystal's structure or ground state is in some doubt; see the notes after the results.", "values": {"filled_shells": {"Fe 3d": {"electrons_per_atom": 6.7, "centre_eV": -2.81, "lower_mark_eV": -4.4, "upper_mark_eV": -0.8}, "Ge 4s": {"electrons_per_atom": 1.5, "centre_eV": -9.14, "lower_mark_eV": -10.6, "upper_mark_eV": -4.7}, "Ge 4p": {"electrons_per_atom": 3.5, "centre_eV": -3.12, "lower_mark_eV": -5.8, "upper_mark_eV": -0.9}}, "states_at_the_fermi_level_per_eV_per_atom": 0.35, "mean_states_per_eV_per_atom_in_ranges_from_the_fermi_level": {"−1.5 to 0 eV": 0.63, "−0.3 to 0 eV": 0.37, "0 to 0.3 eV": 0.41, "0 to 1.5 eV": 0.76}, "shares_at_the_fermi_level_percent": {"Fe 3d": 65, "Ge 4p": 18, "Ca 3d": 9, "Ge 4s": 2, "the rest": 6}, "states_at_the_fermi_level_per_eV_per_atom_of_its_element": {"Ca 3d": 0.15, "Fe 3d": 0.58, "Ge 4s": 0.014, "Ge 4p": 0.16}}, "structure": {"cell": {"a": 11.473, "b": 3.95, "c": 3.989, "beta": 108.41}, "sites": [["Ca", "2a", 0, 0, 0], ["Fe", "4i", 0.2499, 0, 0.7776], ["Ge", "4i", 0.3804, 0, 0.3991]], "relaxed_in": "r²SCAN", "starting_structure": "a calculated one from the Open Quantum Materials Database"}, "ground_state": {"method": "r²SCAN", "program": "our DFT code", "energy_above_hull_meV_per_atom": 48, "magnetic_order": "antiferromagnetic"}, "notes_on_the_results": {"notes": ["Within 1.5 eV of the Fermi level the density of states, per eV and atom and averaged over about 0.1 eV, is highest (1.15) at +1.25 eV. Within 1.5 eV of the Fermi level it is lowest (0.35) at the Fermi level.", "The remaining notes are on the crystal's structure and ground state.", "The crystal's relaxation began in space group I4/mmm with 5 atoms in the primitive cell, and didn't keep that symmetry.", "Against the structure on which the magnetic orders were first compared, the lowest one's relaxation strains the crystal by up to 2.3% and shifts atoms by up to 0.11 Å."]}, "run_times": {"this_property": ["Our DFT code, r²SCAN single point with density of states, 2 runs (10 atoms, 500 k-points, 2,916-point k-mesh for the density of states, spin-polarised): 1.8 min each on 16 vCPUs (Intel Xeon).", "Of these, the runs added for the analysis of the shells (methods run: r²SCAN) used 29 vCPU-minutes.", "Of these, the runs added for the analysis of the Fermi level (methods run: r²SCAN) used 29 vCPU-minutes.", "A calculation may also rest on runs that weren't added for it."]}}